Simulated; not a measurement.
{"formula": "Ca4RuIr2", "space_group": "C2/m", "property": "optical response and colour of a metal", "method": {"name": "r²SCAN", "program": "dft", "known_error": "In our tests on 21 metals, its reflectance near 633 nm missed the measured one by 4 percentage points in the median, but by 19 to 28 in copper, TiN and AuAl₂, and in an earlier test by 38 in VN."}, "notes": ["The spectrum is that of independent particles, without local fields or spin–orbit coupling. The free electrons' damping isn't calculated, but taken as 0.1 eV. The transitions between bands are smeared by 0.1 eV, and their lifetimes, which would smooth peaks and dips, are left out.", "A reflectance is a flat surface's at normal incidence, and the colour is that of its mirror reflection in daylight. They and ε are means over polarisations. The film is free-standing and has that mean ε, and the sunlight is AM1.5G. The sphere is far smaller than the wavelength, and a value for a range is a mean over photon energy.", "The lowest plasmon is taken as the first energy at which ε₁ rises through zero with an ε₂ under 2, or under 5 if that zero is sharp. The strongest peak of energy loss can lie far higher. Over 8 eV ε₁ often grazes zero, so the plasmon can be many eV wide, and another zero could have counted. Its energy hasn't been tested against measurement."], "caution": "Some of these results are doubtful; see the notes after them.", "values": {"unscreened_plasma_energy_of_free_electrons_eV": 3.8, "least_unscreened_plasma_energy_over_polarisations_eV": 1.74, "polarisation_of_plasmon_and_onset": "in the direction in which the crystal conducts best", "lowest_plasmon_eV": 9.55, "interband_onset_eV": null, "reflectance_percent": {"450 nm": 48, "550 nm": 46, "633 nm": 44, "650 nm": 44}, "permittivity_at_633_nm": {"ε1": 5.1, "ε2": 16}, "interband_ε2": {"0.5 eV": 6.5, "0.75 eV": 4.6, "1 eV": 10, "1.25 eV": 13, "1.5 eV": 13, "2 eV": 16, "3 eV": 12, "5 eV": 6.4}, "colour_CIELAB": {"L*": 73, "a*": 0, "b*": -2, "C*": 3}, "sunlight_absorbed_by_an_opaque_piece_percent": 54, "daylight_through_a_10_nm_film_percent": 30, "width_of_hyperbolic_range_eV": 0.35, "absorption_of_a_small_sphere_in_water_um2_per_um3": {"400 to 700 nm": 9.6, "700 to 1350 nm": 4.5}, "mean_interband_ε2_from_800_to_2500_nm": 9.5}, "structure": {"cell": {"a": 11.317, "b": 4.992, "c": 7.364, "beta": 129.61}, "sites": [["Ca", "4i", 0.3277, 0, 0.4498], ["Ca", "4i", 0.3406, 0, 0.9754], ["Ru", "2a", 0, 0, 0], ["Ir", "4i", 0.0026, 0, 0.6701]], "relaxed_in": "r²SCAN", "starting_structure": "a guess, made by putting other elements into another crystal's structure, and relaxing or resizing it with learned potentials"}, "ground_state": {"method": "r²SCAN", "program": "dft", "energy_above_hull_meV_per_atom": 2, "magnetic_order": "none"}, "notes_on_the_results": {"notes": ["The free electrons' plasma energy is 3.80 eV (6.1 along c, 1.8 along b and 1.7 perpendicular to the bc plane). The plasmon is given for light polarised in the direction in which the crystal conducts best. That polarisation's ε₁ first rises through zero at 1.45 eV, but with an ε₂ of 25 that is too damped to count as a plasmon. The lowest zero that is sharp, or has little loss, is the plasmon at 9.55 eV.", "Up to 8 eV, the mean ε₂ of the transitions between bands has a local peak of 16 at 1.9 eV. For light polarised in the direction in which the crystal conducts best, the ε₂ of the transitions between bands is already over 1 at 0.3 eV, the lowest energy that is looked at, so no onset is given. A clear window, in which it stays under 1 just above the plasmon, is looked for only where the plasmon lies under 5 eV.", "At 633 nm, by axis, ε is −5.5 + 33i at 4° from c, 10 + 6.9i along b and 10 + 9.2i nearly perpendicular to the bc plane. Depending on the polarisation, the reflectance runs from 33 to 64%, a contrast of 31 points.", "The absorption of a small sphere of it in water has no strong, clear peak between 0.5 and 5 eV, but rises to 85 μm² per μm³ by 5 eV. The sphere's plasmon needs ε₁ near −3.5 and a small ε₂.", "From 0.57 eV to 0.92 eV the crystal is hyperbolic: ε₁ is negative for one polarisation and positive for another, and in both larger in size than ε₂. The loss matters least at 0.80 eV, where ε is −39 + 15i along c and 11 + 4.9i perpendicular to the bc plane. Its lower end is set by the positive ε₁, and just beyond it ε is 4.9 + 5.4i perpendicular to the bc plane. Its upper end is set by the negative ε₁, and just beyond it ε is −19 + 20i along c.", "Its free electrons move almost only along one direction. Such a metal often opens a gap by a Peierls distortion, which needs a larger cell or less symmetry than the relaxation allows."]}, "run_times": {"this_property": ["r²SCAN single point with independent-particle optics (7 atoms, 360 k-points, 127 bands, k·p interpolation between the k-points): 2.2 min on 4 vCPUs (AMD EPYC)."]}}